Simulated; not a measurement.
{"material": "amorphous Lu₀.₉Si₀.₁O₁.₅₅ on GaN", "family": "amorphous insulators on GaN and silicon carbide", "design": {"channel": "GaN", "host": "Lu", "guest": "Si", "share": 0.1, "nitrogen": 0}, "what": "one cell of amorphous Lu₀.₉Si₀.₁O₁.₅₅", "formula": "Lu36O62Si4", "method": "Quenched from the melt with the learned potential PET-MAD, which also gave the vibrations, and relaxed with its cell in r²SCAN (our DFT code). The gap with vibrations is from one snapshot, so its difference from the gap at rest is noisy. A gap is at Γ. It passes over one filled level for every 20 anions, and up to as many empty ones that are spread over fewer than ten atoms. The optical permittivity is from r²SCAN in VASP.", "check_against_measurements": {"summary": "Barriers for holes were compared with 18 photoemission values from three groups, mostly of simple oxides on GaN. A change of insulator within one group's values was 0.63 eV off, against 1.03 eV for predicting no change, but among the metal oxides alone it was hardly better than predicting no change. Barriers for electrons failed the same check (1.6 eV off, no better than no change), and oxynitrides, the interface's own dipole and the other properties are unchecked.", "properties": {"barrier for holes": {"bar": "missed, with an error in a change of 0.63 eV, where 0.5 was allowed and predicting no change gives 1.03", "least_change_taken_as_resolved": "0.65 eV"}}, "failed": {"barrier for electrons": "an error in a change of 1.63 eV, against a bar of 0.50 and 1.60 for predicting no change"}}, "known_limit": "Against 12 measured cases on GaN and SiC, ten of this method's conduction edges were within about 0.8 eV, as often high as low. MgO's was about 3 eV too low, and that of an oxide of Al and Ti 1.5 eV too high. So a change in the barrier for electrons between insulators was no better than predicting none.", "caveats": ["By our own rule, a cell is partly crystallised if its cations' strongest Bragg peak is over half a perfect crystal's. Glassy ones have 0.15 to 0.4 of it, and some lie between.", "The hybrid's gaps of these glasses can miss those of real films by about 2 eV either way. Silica's is 9.9 eV against a measured 8.9 (Afanas'ev and Stesmans, 2000), and MgO's barriers on GaN are 2.3 eV for holes and 0.1 for electrons, against a measured 1.2 and 2.8 (Supardan and colleagues, 2019)."], "quench_ps": 13.8, "partly_crystallised": false, "density_g_cm3": 8.524, "optical_permittivity_zz": 3.477, "gap_ev": {"r2scan": 3.746, "hse06": 4.902, "dielectric_dependent_pbe0": 5.987, "dielectric_dependent_pbe0_with_vibrations": 5.838}, "cations": {"Lu": {"anions_around": 6.194, "median_bond_angstrom": 2.225}, "Si": {"anions_around": 4.0, "median_bond_angstrom": 1.629}}, "largest_force_left_ev_angstrom": 0.02, "structure_from_learned_potential": {"lattice_angstrom": [[11.281, 0.0, 0.0], [0.0, 11.281, 0.0], [0.0, 0.0, 11.281]], "sites_fractional": [["Lu", 0.6874, 0.7398, 0.2829], ["Lu", 0.7775, 0.3033, 0.4974], ["O", 0.8262, 0.4328, 0.6313], ["Lu", 0.3328, 0.3513, 0.0417], ["Lu", 0.7358, 0.3807, 0.7926], ["O", 0.3798, 0.6208, 0.6931], ["O", 0.1412, 0.6421, 0.6703], ["Lu", 0.9144, 0.0856, 0.7066], ["O", 0.6339, 0.4578, 0.9318], ["O", 0.431, 0.9278, 0.091], ["Lu", 0.0843, 0.845, 0.9171], ["O", 0.3272, 0.4907, 0.1755], ["O", 0.9917, 0.9834, 0.2499], ["Lu", 0.1125, 0.3131, 0.6042], ["Lu", 0.8941, 0.8507, 0.1368], ["Lu", 0.1389, 0.8495, 0.2743], ["Lu", 0.5821, 0.9113, 0.7431], ["Si", 0.4085, 0.8307, 0.2], ["O", 0.2785, 0.4045, 0.6488], ["O", 0.2983, 0.1353, 0.8063], ["Lu", 0.2564, 0.5813, 0.5266], ["O", 0.4029, 0.9296, 0.7904], ["O", 0.9539, 0.1921, 0.0454], ["O", 0.6273, 0.7689, 0.6213], ["O", 0.7575, 0.6079, 0.7683], ["Si", 0.7177, 0.4595, 0.2927], ["O", 0.1023, 0.4564, 0.4733], ["O", 0.8021, 0.2004, 0.8179], ["Lu", 0.0029, 0.099, 0.4244], ["O", 0.7097, 0.9016, 0.1674], ["Lu", 0.9451, 0.5619, 0.7258], ["Lu", 0.0582, 0.8009, 0.6055], ["O", 0.579, 0.7544, 0.8636], ["Lu", 0.2869, 0.0347, 0.6348], ["Lu", 0.7038, 0.5858, 0.5777], ["O", 0.6857, 0.8886, 0.4032], ["O", 0.5128, 0.732, 0.1756], ["O", 0.2848, 0.7631, 0.1881], ["O", 0.6199, 0.3827, 0.3622], ["Lu", 0.9793, 0.5992, 0.3798], ["Lu", 0.191, 0.3942, 0.3052], ["O", 0.816, 0.1578, 0.3701], ["O", 0.2673, 0.2486, 0.2108], ["O", 0.5831, 0.4581, 0.6693], ["Lu", 0.4799, 0.8065, 0.4811], ["O", 0.8728, 0.724, 0.2804], ["O", 0.6011, 0.6466, 0.4232], ["O", 0.4348, 0.1848, 0.064], ["O", 0.5319, 0.1253, 0.3711], ["O", 0.8782, 0.4541, 0.9061], ["Lu", 0.1899, 0.6148, 0.0938], ["O", 0.063, 0.162, 0.8022], ["Lu", 0.0231, 0.3346, 0.9244], ["Lu", 0.2319, 0.5163, 0.807], ["O", 0.8855, 0.6886, 0.5619], ["O", 0.8959, 0.9293, 0.9557], ["Lu", 0.7617, 0.5298, 0.0371], ["O", 0.147, 0.9109, 0.7383], ["O", 0.105, 0.7391, 0.4297], ["Lu", 0.4427, 0.364, 0.5736], ["O", 0.0869, 0.5382, 0.2369], ["O", 0.3881, 0.4646, 0.898], ["O", 0.777, 0.9383, 0.7252], ["O", 0.6241, 0.2189, 0.5697], ["O", 0.4421, 0.9064, 0.3164], ["O", 0.5313, 0.9941, 0.574], ["O", 0.186, 0.2335, 0.9822], ["Lu", 0.2991, 0.7805, 0.7486], ["Lu", 0.5248, 0.5695, 0.8181], ["Lu", 0.4203, 0.0475, 0.9416], ["Si", 0.1779, 0.1283, 0.8825], ["O", 0.1541, 0.4622, 0.9834], ["O", 0.7683, 0.7202, 0.0274], ["O", 0.0654, 0.4146, 0.7567], ["O", 0.1768, 0.013, 0.9705], ["O", 0.2313, 0.0108, 0.2476], ["O", 0.97, 0.7419, 0.7974], ["O", 0.2197, 0.7031, 0.9086], ["O", 0.1546, 0.1326, 0.539], ["O", 0.3564, 0.4351, 0.4218], ["Lu", 0.6853, 0.044, 0.2917], ["Lu", 0.871, 0.2392, 0.2032], ["Lu", 0.7968, 0.7773, 0.8451], ["Lu", 0.4615, 0.5493, 0.3052], ["O", 0.9486, 0.9579, 0.5504], ["O", 0.9316, 0.2149, 0.5715], ["O", 0.61, 0.9981, 0.9216], ["O", 0.653, 0.5587, 0.2108], ["O", 0.044, 0.2408, 0.2914], ["O", 0.4, 0.1792, 0.5564], ["Lu", 0.3913, 0.1077, 0.2355], ["Lu", 0.7826, 0.0872, 0.9691], ["O", 0.3122, 0.8548, 0.5708], ["O", 0.8122, 0.4889, 0.3995], ["Lu", 0.5977, 0.8335, 0.031], ["Si", 0.5277, 0.1251, 0.5164], ["Lu", 0.1216, 0.1294, 0.1488], ["Lu", 0.7867, 0.8551, 0.5502], ["O", 0.3684, 0.6726, 0.4071], ["O", 0.0664, 0.7787, 0.1024], ["O", 0.7269, 0.1422, 0.1365], ["O", 0.802, 0.4071, 0.1851]]}, "structure_after_r2scan": {"lattice_angstrom": [[11.455, -0.356, -0.269], [-0.356, 11.121, 0.192], [-0.269, 0.192, 11.342]], "sites_fractional": [["Lu", 0.6941, 0.7214, 0.2824], ["Lu", 0.7917, 0.3039, 0.4872], ["O", 0.815, 0.4371, 0.6265], ["Lu", 0.3265, 0.3568, 0.051], ["Lu", 0.7189, 0.3636, 0.7757], ["O", 0.3693, 0.6267, 0.6986], ["O", 0.1344, 0.6428, 0.6725], ["Lu", 0.9111, 0.0863, 0.7118], ["O", 0.6254, 0.4298, 0.9154], ["O", 0.4359, 0.9127, 0.0646], ["Lu", 0.0863, 0.8442, 0.9163], ["O", 0.3141, 0.4961, 0.1778], ["O", 0.0057, 0.975, 0.2541], ["Lu", 0.1047, 0.314, 0.61], ["Lu", 0.8996, 0.8476, 0.136], ["Lu", 0.1481, 0.8423, 0.275], ["Lu", 0.5775, 0.9112, 0.7424], ["Si", 0.4157, 0.8365, 0.1881], ["O", 0.2701, 0.4062, 0.659], ["O", 0.2995, 0.1444, 0.8201], ["Lu", 0.247, 0.592, 0.5332], ["O", 0.4076, 0.9485, 0.7941], ["O", 0.9478, 0.1891, 0.0558], ["O", 0.619, 0.766, 0.6194], ["O", 0.7459, 0.601, 0.7759], ["Si", 0.7391, 0.4495, 0.2691], ["O", 0.0979, 0.4551, 0.4734], ["O", 0.8135, 0.2002, 0.821], ["Lu", 0.0018, 0.0921, 0.4254], ["O", 0.7197, 0.8942, 0.1645], ["Lu", 0.9333, 0.5557, 0.7352], ["Lu", 0.0414, 0.7975, 0.6102], ["O", 0.5741, 0.7504, 0.8599], ["Lu", 0.2836, 0.0431, 0.6461], ["Lu", 0.694, 0.5901, 0.5782], ["O", 0.6744, 0.8705, 0.3928], ["O", 0.5133, 0.7324, 0.1838], ["O", 0.2904, 0.7651, 0.189], ["O", 0.703, 0.3136, 0.3099], ["Lu", 0.9807, 0.5965, 0.376], ["Lu", 0.1821, 0.3951, 0.3099], ["O", 0.8197, 0.124, 0.3708], ["O", 0.2602, 0.2547, 0.2198], ["O", 0.566, 0.4569, 0.6644], ["Lu", 0.4879, 0.8188, 0.4746], ["O", 0.8774, 0.7182, 0.2756], ["O", 0.5917, 0.6314, 0.4197], ["O", 0.4263, 0.1893, 0.0775], ["O", 0.5349, 0.1407, 0.3818], ["O", 0.8724, 0.4473, 0.8949], ["Lu", 0.1844, 0.6172, 0.0922], ["O", 0.0672, 0.1604, 0.8014], ["Lu", 0.0113, 0.3269, 0.9226], ["Lu", 0.2229, 0.5204, 0.813], ["O", 0.8652, 0.7031, 0.5671], ["O", 0.9011, 0.9274, 0.9522], ["Lu", 0.7568, 0.522, 0.012], ["O", 0.1553, 0.9071, 0.7326], ["O", 0.104, 0.7404, 0.4408], ["Lu", 0.4194, 0.3616, 0.5835], ["O", 0.0913, 0.5493, 0.2446], ["O", 0.3812, 0.4744, 0.9082], ["O", 0.7719, 0.9404, 0.7312], ["O", 0.6457, 0.2356, 0.579], ["O", 0.4591, 0.9269, 0.2934], ["O", 0.5845, 0.0, 0.5662], ["O", 0.1797, 0.2381, 0.9869], ["Lu", 0.3031, 0.7886, 0.7532], ["Lu", 0.52, 0.5636, 0.8128], ["Lu", 0.4404, 0.0616, 0.9444], ["Si", 0.18, 0.1331, 0.8903], ["O", 0.1431, 0.4639, 0.984], ["O", 0.7641, 0.7149, 0.0231], ["O", 0.0559, 0.4138, 0.7566], ["O", 0.167, 0.0142, 0.976], ["O", 0.2369, 0.0099, 0.2481], ["O", 0.9653, 0.7414, 0.7976], ["O", 0.2174, 0.7077, 0.9094], ["O", 0.1609, 0.1456, 0.5387], ["O", 0.3488, 0.4385, 0.426], ["Lu", 0.6684, 0.0357, 0.2847], ["Lu", 0.8591, 0.242, 0.2082], ["Lu", 0.7961, 0.7765, 0.8426], ["Lu", 0.4419, 0.5686, 0.3076], ["O", 0.9462, 0.9608, 0.5638], ["O", 0.9343, 0.2137, 0.5691], ["O", 0.6168, 0.9979, 0.9193], ["O", 0.6442, 0.5342, 0.2055], ["O", 0.0379, 0.2406, 0.2928], ["O", 0.4264, 0.168, 0.5798], ["Lu", 0.3871, 0.1244, 0.2504], ["Lu", 0.7921, 0.0817, 0.9733], ["O", 0.3472, 0.8788, 0.5779], ["O", 0.8044, 0.4987, 0.3926], ["Lu", 0.6008, 0.8265, 0.0276], ["Si", 0.5499, 0.1341, 0.5252], ["Lu", 0.1151, 0.1272, 0.1555], ["Lu", 0.772, 0.8723, 0.5509], ["O", 0.3597, 0.6868, 0.4116], ["O", 0.0678, 0.7774, 0.1005], ["O", 0.721, 0.136, 0.1288], ["O", 0.836, 0.4336, 0.1678]]}, "run_times": ["r²SCAN and HSE06 on the channel's crystal in our DFT code (4 atoms): 11 s on 16 vCPUs (Intel Xeon).", "melt, quench and vibrations of the glass with PET-MAD, 6 runs (102 atoms): 2,100 to 2,197 s each on 4 vCPUs (AMD EPYC).", "r²SCAN relaxation of the glass in our DFT code, 6 runs (102 atoms): 210 to 1,377 s each on 16 vCPUs (AMD EPYC, Intel Xeon).", "levels of the glass in our DFT code, once with HSE06 and twice with dielectric-dependent PBE0, 6 runs (102 atoms): 785 to 1,165 s each on 16 vCPUs (AMD EPYC, Intel Xeon).", "melt and quench of the insulator on the channel with PET-MAD, 10 runs (279 atoms): 809 to 3,056 s each on 16 vCPUs (AMD EPYC, Intel Xeon).", "r²SCAN relaxation of the stack in our DFT code, 10 runs (369 atoms): 458 to 1,042 s each on 16 vCPUs (Intel Xeon)."]}